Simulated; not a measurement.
{"formula": "YB12", "space_group": "Fm-3m", "property": "core-level binding energy in X-ray photoemission", "of": {"line": "B 1s"}, "method": {"name": "HSE06 without the valence electrons' spin–orbit coupling, with a core electron lifted to the Fermi level on one atom in a supercell of 104 atoms, and the valence electrons relaxed (ΔSCF)", "program": "dft", "known_error": "In our tests without moments, this calculation in HSE06 missed 25 measured lines of B to Ti by 0.45 eV on average, mostly on the low side."}, "notes": ["The energies are the calculation's own, with no measured line to set their scale. In the supercell, the DFT code's search for a lower state of the electrons was off. Satellites, vibrations and surfaces are left out."], "structure": {"cell": {"a": 7.491}, "sites": [["Y", "4a", 0, 0, 0], ["B", "48i", 0.5, 0.1689, 0.1689]], "relaxed_in": "r²SCAN", "starting_structure": "a measured one from the Crystallography Open Database"}, "values": {"binding_energy_from_the_fermi_level_eV": 187.15, "counted_from": "the Fermi level"}, "ground_state": {"method": "r²SCAN", "program": "dft", "energy_above_hull_meV_per_atom": 0, "magnetic_order": "none"}, "notes_on_the_results": {"notes": ["The same calculation in plain r²SCAN gives 187.43 eV. Part of that difference is the core's own, and alike in all of the element's crystals.", "The energies include −0.06 eV, by which a finer search of the k-points moves their zero in the ground state's own functional."]}, "run_times": {"this_property": ["HSE06 single point (13 atoms, 6×6×6 k-mesh): 15 s on 16 vCPUs (AMD EPYC).", "HSE06 ΔSCF core-level binding energy from a ground state and a spin-polarised core-hole run (104 atoms, 3×3×3 k-mesh): 26 min on 32 vCPUs (AMD EPYC).", "r²SCAN single point (13 atoms, 6×6×6 k-mesh): 5 s on 4 vCPUs (AMD EPYC).", "r²SCAN ΔSCF core-level binding energy from a ground state and a spin-polarised core-hole run (104 atoms, 3×3×3 k-mesh): 70 s on 16 vCPUs (AMD EPYC).", "Together these used 15 vCPU-hours."]}}